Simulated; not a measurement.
{"formula": "CaFe4(PO4)4", "space_group": "P1", "property": "spontaneous polarisation and its reversal", "method": {"name": "r²SCAN+U (U = 2.5 eV on Fe), by the Berry phase along a path from a relaxed non-polar structure, at 0 K", "program": "The DFT code, with our own scripts for that structure, the path, the branch and the barrier", "known_error": "In our tests on 22 ferroelectric phases, the polarisation at 0 K was typically 28% from the one measured at finite temperature and usually too high, by half or more in all five with barriers under 5 meV per atom. At worst it was 6.6 times the measured one in SrBi₂Ta₂O₉ and 3.5 times in Sn₂P₂S₆, or 1.9 and 2.3 times other published values, which we took up only after seeing those misses. No measurement tests the barrier or the field."}, "notes": ["The polarisation is the change from the reference, a non-polar structure halfway to the reversed crystal, on the one branch that the Berry phase follows over 11 points of a path from there to the crystal, which are interpolated and not relaxed. It is the charge that this route carries, and one that moves other atoms, or turns whole molecules, can give another size or the opposite sign.", "The components add as vectors along the cell's oblique axes, and so aren't projections.", "References were sought only in the crystal's primitive cell. An antipolar order that needs a larger cell wasn't tried, and could lie far lower, even below the crystal.", "The remaining notes are on the crystal's structure and ground state.", "In our tests on oxides, the gap in r²SCAN with a U missed measured ones by 0.5 eV on average, and was about as often too wide as too narrow.", "r²SCAN+U can choose the wrong magnetic order, or give one to a crystal that really has none."], "caution": "Some of these results are doubtful; see the notes after them.", "values": {"spontaneous_polarisation_μC_per_cm2": 4.0, "switching_barrier_upper_bound_meV_per_atom": null, "polar_well_depth_upper_bound_meV_per_atom": null, "ideal_switching_field_upper_bound_MV_per_cm": null, "its_components_along_the_axes_μC_per_cm2": {"a": 4.0, "b": 0.5, "c": 1.0}, "quanta_between_branches_μC_per_cm2": {"a": 22.4, "b": 35.3, "c": 36.4}, "shifts_along_the_polarisation_Å": {"Ca": -0.11, "Fe1": 0.06, "Fe2": -0.07, "Fe3": 0.57, "Fe4": -0.19, "P1": -0.53, "P2": 0.47, "P3": 0.05, "P4": 0.04, "O1": -0.01, "O2": 0.16, "O3": -1.09, "O4": 0.08, "O5": 0.6, "O6": -0.42, "O7": -0.39, "O8": 0.54, "O9": 0.01, "O10": 0.07, "O11": 0.23, "O12": 0.03, "O13": -0.14, "O14": -0.17, "O15": -0.34, "O16": 0.81}, "reference_band_gap_eV": 1.63, "reference_energy_above_the_crystal_meV_per_atom": null, "reference_structure": {"space_group": "P-1", "cell": {"a": 5.505, "b": 7.896, "c": 8.939, "alpha": 77.3, "beta": 84.38, "gamma": 70.33}, "sites": [["Ca", "1a", 0, 0, 0], ["Fe", "2i", 0.1016, 0.2785, 0.4759], ["Fe", "2i", 0.4165, 0.3119, 0.987], ["P", "2i", 0.0919, 0.6238, 0.19], ["P", "2i", 0.291, 0.8537, 0.6754], ["O", "2i", 0.0405, 0.5675, 0.3658], ["O", "2i", 0.1267, 0.054, 0.6189], ["O", "2i", 0.1509, 0.7239, 0.6495], ["O", "2i", 0.1594, 0.2437, 0.8887], ["O", "2i", 0.1911, 0.45, 0.1271], ["O", "2i", 0.2834, 0.7334, 0.1617], ["O", "2i", 0.3145, 0.8294, 0.8499], ["O", "2i", 0.4446, 0.1964, 0.4049]]}}, "structure": {"cell": {"a": 5.371, "b": 8.455, "c": 8.719, "alpha": 93.58, "beta": 93.69, "gamma": 102.97}, "sites": [["Ca", "1a", -0.0054, -0.0029, -0.0012], ["Fe", "1a", 0.2915, 0.6819, 0.0133], ["Fe", "1a", 0.3842, 0.2408, 0.4971], ["Fe", "1a", 0.7477, 0.7901, 0.5145], ["Fe", "1a", 0.7084, 0.3201, 0.0139], ["P", "1a", 0.1943, 0.3231, 0.1717], ["P", "1a", 0.2482, 0.852, 0.3388], ["P", "1a", 0.7403, 0.6687, 0.8386], ["P", "1a", 0.884, 0.1785, 0.6746], ["O", "1a", 0.0284, 0.7482, 0.8577], ["O", "1a", 0.1674, 0.2538, 0.6548], ["O", "1a", 0.1601, 0.4764, 0.0969], ["O", "1a", 0.1737, 0.8458, 0.1658], ["O", "1a", 0.3004, 0.0281, 0.4086], ["O", "1a", 0.325, 0.3682, 0.3361], ["O", "1a", 0.3512, 0.2256, 0.0761], ["O", "1a", 0.4889, 0.7829, 0.3579], ["O", "1a", 0.6107, 0.7915, 0.9272], ["O", "1a", 0.6435, 0.6485, 0.6661], ["O", "1a", 0.7182, 0.2749, 0.5876], ["O", "1a", 0.6636, 0.5065, 0.9074], ["O", "1a", 0.8209, 0.9992, 0.6102], ["O", "1a", 0.8423, 0.1802, 0.846], ["O", "1a", 0.922, 0.2115, 0.1684], ["O", "1a", 1.0317, 0.7477, 0.4204]], "relaxed_in": "r²SCAN+U (U = 2.5 eV on Fe)", "starting_structure": "a calculated one from the Alexandria database"}, "ground_state": {"method": "r²SCAN+U", "program": "dft", "energy_above_hull_meV_per_atom": 74, "magnetic_order": "ferrimagnetic"}, "notes_on_the_results": {"notes": ["Those differ slightly, which adds to the error of any difference between the runs, and can by itself fail a check.", "Relaxed with its symmetry held, the reference came out 9.2 meV per atom below the crystal. It is given with its own axes, origin and order of sites.", "The shifts of the crystal's sites run from the reference to the crystal, and are measured from the mean of the O atoms. The largest shift in any direction is 1.20 Å, of O.", "The barrier to reversal came out as 25.1 meV per atom, which is the rise out of the reference, since that lies lower. The crystal needs only 15.9 meV per atom, or less, to fall into it, over a hump at 32% of the way. The points between the two are interpolated and not relaxed, and another route could be easier.", "The ideal field, which is too unsure to be given as a value, came out as at most 212 MV/cm, from the path's steepest slope of the energy against the polarisation, with the whole crystal turning over at once. Real crystals switch at far lower fields, by moving the walls between domains, if they don't break down first.", "The path has a gap at every point that was calculated.", "With a U this crystal's electrons have several states, which weren't searched again in the reference. That could therefore lie lower, so its energy, the barrier, the well's depth and the field aren't given as values. Where a reference slides back into the crystal, it is relaxed again from a symmetric filling of the orbitals, which can leave it tens of meV per atom too high.", "The reference lies below the crystal, so the crystal is at best metastable.", "The remaining notes are on the crystal's structure and ground state.", "The crystal's relaxation moved far from the starting structure.", "Its opposed Fe moments are equal, as in an antiferromagnet, and it counts as ferrimagnetic only because no symmetry relates their sites."]}, "run_times": {"this_property": ["r²SCAN+U relaxation, 5 runs (25 atoms, spin-polarised): from 28 s (24 k-points, 2 steps) to 5.1 min (32 k-points, 21 steps) on 16 vCPUs (Intel Xeon), summing to 13 min.", "r²SCAN+U relaxation, 2 runs (25 atoms, 24 k-points, spin-polarised, 2 steps): 2.4 to 2.5 min each on 16 vCPUs (Intel Xeon).", "r²SCAN+U single point, 2 runs (25 atoms, 112 k-points, spin-polarised): 2.6 to 6.3 min each on 16 vCPUs.", "r²SCAN+U single point (25 atoms, 112 k-points, spin-polarised): 2.0 min on 16 vCPUs (Intel Xeon).", "r²SCAN+U single point with band energies, 2 runs (25 atoms, 112 k-points, spin-polarised): 4.4 min (bands at 45 k-points) and 8.4 min (bands at 111 k-points) on 16 vCPUs (Intel Xeon).", "r²SCAN+U single point with Berry-phase polarisation, 10 runs (25 atoms, 60 k-points, spin-polarised): 2.5 to 6.9 min each on 16 vCPUs, summing to 52 min.", "r²SCAN+U single point with Berry-phase polarisation, 3 runs (25 atoms, 60 k-points, spin-polarised): 52 to 64 s each on 16 vCPUs (Intel Xeon), summing to 3.0 min.", "Together these used 26 vCPU-hours."]}}